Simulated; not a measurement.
{"formula": "Mn3O5(OH)", "space_group": "Cm", "property": "Bader charges", "method": {"name": "r²SCAN+U (U = 1.7 eV on Mn), with Bader's analysis of the density", "program": "our DFT code", "known_error": "In our tests on over 100 crystals, our DFT code's and VASP's mean charges of an element differed by 0.01 e in the median, and by about 0.3 e at most, in perchlorates, where our DFT code's match a calculation with all the electrons."}, "notes": ["Sites are numbered by element in the order of the structure's list, and are given only where an element's atoms differ by 0.05 e or more.", "A Bader charge is not an oxidation state: in a salt it's usually smaller, and in an alloy it also counts how the atoms share the space.", "Our own script averages the atoms' charges, and gives any maximum of the density on a bond between two like atoms of a non-metal or metalloid to those atoms.", "The remaining notes are on the crystal's structure and ground state.", "In our tests on oxides, the gap in r²SCAN with a U missed measured ones by 0.5 eV on average, and was about as often too wide as too narrow.", "r²SCAN+U can choose the wrong magnetic order, or give one to a crystal that really has none."], "structure": {"cell": {"a": 14.408, "b": 2.873, "c": 4.488, "beta": 93.67}, "sites": [["Mn", "2a", 0, 0, 0], ["Mn", "2a", 0.3076, 0, 0.0398], ["Mn", "2a", 0.6538, 0, 0.5016], ["O", "2a", 0.1026, 0, 0.6941], ["O", "2a", 0.2125, 0, 0.3024], ["O", "2a", 0.421, 0, 0.8356], ["O", "2a", 0.5565, 0, 0.2171], ["O", "2a", 0.7621, 0, 0.8041], ["O", "2a", 0.8667, 0, 0.2729], ["H", "2a", 0.8539, 0, 0.4847]], "relaxed_in": "r²SCAN+U (U = 1.7 eV on Mn)", "starting_structure": "a calculated one from the Materials Project"}, "values": {"mean_charges_e": {"Mn": 1.98, "O": -1.1, "H": 0.64}, "charges_of_unlike_sites_e": {"Mn1": 1.87, "Mn2": 2.03, "Mn3": 2.04, "O1": -1.06, "O2": -1.08, "O3": -1.11, "O4": -1.09, "O5": -1.07, "O6": -1.17}, "mean_basin_volumes_Å3": {"Mn": 7.1, "O": 11.7, "H": 1.5}}, "ground_state": {"method": "r²SCAN+U", "program": "our DFT code", "energy_above_hull_meV_per_atom": 17, "magnetic_order": "ferrimagnetic"}, "run_times": {"this_property": ["Our DFT code, r²SCAN+U single point with Bader charges (10 atoms, 450 k-points, spin-polarised): 40 s on 16 vCPUs (Intel Xeon)."]}}